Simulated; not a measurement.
{"molecule": "SiPh(OMe)2", "what": "The cross section and rate for the ionisation of dimethoxo(phenyl)silicon by electrons, with its polarisability, in the gas", "formula": "C8H11O2Si", "ligands": {"Ph": "phenyl", "OMe": "methoxo"}, "about": "Each species is calculated as one molecule in vacuum, in its lowest form found. Molecules are chosen to fill series, and some have never been made.", "series": ["The ions of Si(OMe)2X, in the gas", "The ions of SiPhX2, in the gas", "The ions of SiPh(OMe)ₙ, in the gas"], "method": {"structure": "The lowest form found of the neutral, a doublet, from starts that the learned potential OrbMol-v2 proposed. It was relaxed in ωB97X-D3(BJ), in PySCF.", "cross_section": "The binary-encounter-Bethe (BEB) model of Kim and Rudd (Phys. Rev. A 50, 3954), a formula with no fitted constant, on the binding and kinetic energies of Hartree–Fock orbitals from PySCF 2.15.1. Those are in def2-TZVP. The level with the largest share (94%) of the orbital that ωB97X-D3(BJ)'s ion lacks is moved to ωB97M-V's vertical ionisation energy, as is any that lies above that, and the others keep Hartree–Fock's energies, which are often too deep. The rates depend strongly on those levels, so they're rougher than the peak. It's the total over all the ions that a collision gives, but leaves out excitation followed by autoionisation. Orbitals of like energies are listed together. Atoms beyond Ne have that basis uncontracted, and SBKJC core potentials, after Huo and Kim (Chem. Phys. Lett. 319, 576). Ionisation from those cores is left out.", "on_G₀W₀'s_levels": "The same sum, on ωB97X-D3(BJ)'s orbitals in that basis, with their binding energies from PySCF's G₀W₀ (density-fitted, by analytic continuation), and with no level moved. Each estimates a band of the photoelectron spectrum, without spin–orbit coupling, though beyond about 20 eV a real band often breaks up into satellites. Levels that DFT puts deeper than 40 eV only keep DFT's energies, and are marked so. A level's make-up is Löwdin's, in the free atoms' orbitals. Each spin has levels of its own, which only roughly stand for the ion's multiplets.", "dipole_and_polarisability": "ωB97M-V without its VV10 term, in PySCF, with all electrons in x2c-TZVPPall and diffuse functions. The polarisability is the electronic part alone, from the dipole in small static fields."}, "checks_against_measurements": ["On 13 measured peak cross sections of main-group molecules (etchants, CO2 and halides of Si, Ga, Ge and Sn), BEB on Hartree–Fock's levels is off by a mean of 1.54 Å² (20.6%), and it misses the limits that were set beforehand (20% in values, 50% in their differences, and 85% of those with the right sign). Its mean signed error is -9.8%, and its largest is 3.71 Å². Its differences between related molecules are 38% off, and 10 of the 11 that are clearly not zero have the right sign. On those 13, BEB on G₀W₀'s levels is off by 22.7%, and misses the limits too. On 7 more (alcohols, oxides of nitrogen and C2H2), which are too few to judge, the two are off by 12.5% and 20.6%, or 16.1% and 19.5% with a rough value for SiMe4.", "The rates, and the cross sections away from the peak, aren't checked.", "On 240 measured photoelectron bands up to 20 eV, of 50 small closed-shell molecules with no metal (matched in order), G₀W₀ is off by a mean of 0.24 eV (1.6%) and at most 1.0 eV, which passes the limit of 3% that was set beforehand. On 58 measured first bands of closed shells, many with heavy atoms, G₀W₀ is off by a mean of 0.15 eV (1.3%) and at most 0.5 eV, which passes the limit of 3% that was set beforehand. Radicals' aren't checked.", "On 16 measured polarisabilities (of hydrides, halides, three metallocenes and OsO4), ωB97M-V is off by a mean of 0.31 Å³ (3.6%), which passes the limit of 6% that was set beforehand, as do its trends. It had no case like this one, so this counts as unchecked."], "vertical_ionisation_energy_eV": {"ωB97M-V": 7.0, "PBE0-D3(BJ)": 7.12, "r²SCAN-D4": 7.07, "B2GP-PLYP-D3(BJ)": 7.03}, "Hartree–Fock_orbitals_[binding_eV,kinetic_eV,electrons]": [[8.5, 28.2, 1, "moved to the ionisation energy"], [9.5, 29.1, 3], [9.7, 29.3, 1], [12.2, 54.5, 2], [12.4, 40.6, 2], [12.7, 50.8, 1], [13.0, 45.6, 2], [13.2, 38.4, 2], [13.2, 41.8, 1], [13.6, 30.4, 1], [13.6, 34.8, 2], [14.1, 34.2, 1], [15.0, 35.9, 2], [15.7, 32.5, 2], [16.4, 42.2, 2], [16.8, 36.4, 6], [17.1, 38.5, 2], [17.4, 35.0, 2], [17.9, 44.2, 2], [18.7, 29.9, 2], [19.6, 35.4, 2], [22.1, 38.6, 4], [25.3, 41.2, 4], [27.4, 41.9, 4], [31.0, 39.1, 2], [36.6, 69.5, 3], [37.1, 67.6, 1], [305.9, 435.9, 16], [559.2, 794.4, 4]], "BEB_cross_section_Å²": {"8 eV": 0.169, "10 eV": 0.643, "12 eV": 1.56, "15 eV": 3.58, "20 eV": 8.08, "30 eV": 15.4, "50 eV": 21.9, "70 eV": 23.5, "100 eV": 23.1, "200 eV": 18.5, "500 eV": 11.0, "1000 eV": 6.68}, "its_peak": {"eV": 78, "Å²": 23.5}, "BEB_rate_coefficient_for_Maxwellian_electrons_m³_per_s": {"kT = 2 eV": {"value": 9.4e-16, "with_the_methods'_highest_and_lowest_ionisation_energies": [9e-16, 9.4e-16]}, "kT = 3 eV": {"value": 5.7e-15, "with_the_methods'_highest_and_lowest_ionisation_energies": [5.6e-15, 5.7e-15]}, "kT = 5 eV": {"value": 3.2e-14, "with_the_methods'_highest_and_lowest_ionisation_energies": [3.2e-14, 3.2e-14]}, "kT = 10 eV": {"value": 1.6e-13, "with_the_methods'_highest_and_lowest_ionisation_energies": [1.6e-13, 1.6e-13]}}, "on_G₀W₀'s_levels": {"G₀W₀_levels_[binding_eV,kinetic_eV,electrons,make-up]": [[7.5, 30.3, 1, "39% Si 3p, 20% Si 3s"], [9.1, 30.4, 3, "97% C 2p"], [9.3, 31.6, 1, "88% C 2p"], [10.8, 58.1, 2, "74% O 2p"], [11.2, 43.6, 1, "48% C 2p, 26% O 2p"], [11.4, 43.8, 1, "50% C 2p, 24% O 2p"], [11.4, 54.5, 1, "67% O 2p"], [11.7, 43.8, 1, "41% O 2p, 30% C 2p"], [11.7, 53.6, 1, "63% O 2p"], [12.0, 44.4, 1, "44% O 2p, 25% C 2p"], [12.1, 38.2, 2, "68% C 2p, 29% H 1s"], [12.4, 46.1, 1, "44% O 2p, 24% C 2p"], [12.6, 26.0, 2, "90% C 2p"], [12.6, 40.4, 1, "34% C 2p, 30% O 2p"], [13.7, 36.3, 2, "66% C 2p"], [14.3, 33.4, 2, "71% C 2p, 25% H 1s"], [14.9, 41.3, 2, "68% C 2p"], [15.4, 36.3, 6, "53% C 2p, 23% H 1s"], [15.9, 34.2, 4, "43% C 2p, 26% O 2p"], [16.4, 45.5, 2, "48% O 2p, 32% C 2p"], [17.0, 31.6, 2, "50% C 2p, 21% H 1s"], [17.8, 34.1, 2, "40% C 2p, 23% O 2p"], [19.4, 39.3, 4, "51% C 2p, 30% C 2s"], [22.6, 42.9, 4, "38% C 2s, 29% H 1s"], [23.4, 42.4, 4, "59% C 2s, 26% C 2p"], [26.1, 39.6, 2, "72% C 2s"], [31.0, 69.7, 3, "66% O 2s"], [31.4, 67.3, 1, "65% O 2s"], [280.0, 435.5, 16, "99% C 1s", "DFT's"], [522.9, 793.8, 4, "100% O 1s", "DFT's"]], "BEB_cross_section_Å²": {"8 eV": 0.0726, "10 eV": 0.631, "12 eV": 1.75, "15 eV": 4.54, "20 eV": 10.2, "30 eV": 18.6, "50 eV": 25.5, "70 eV": 27.0, "100 eV": 26.3, "200 eV": 20.9, "500 eV": 12.3, "1000 eV": 7.44}, "its_peak": {"eV": 74, "Å²": 27.0}, "BEB_rate_coefficient_for_Maxwellian_electrons_m³_per_s": {"kT = 2 eV": 1e-15, "kT = 3 eV": 6.7e-15, "kT = 5 eV": 3.9e-14, "kT = 10 eV": 1.9e-13}, "agreement": "Its first level, at 7.46 eV, is 7% above ωB97M-V's vertical ionisation energy. Its peak is 15% above that on Hartree–Fock's levels, and its rate at kT = 3 eV is 18% above theirs."}, "in_ωB97M-V": {"dipole_moment_D": 1.48, "mean_polarisability_Å³": 20.4}, "atoms_in_ωB97X-D3(BJ)_Å": "Si 0.000 0.000 0.000; C 2.326 1.085 1.229; C 3.442 1.058 2.066; C 3.711 -0.078 2.835; C 2.860 -1.183 2.767; C 1.744 -1.155 1.929; C 1.461 -0.020 1.153; H 2.114 1.977 0.633; H 4.105 1.926 2.121; H 4.586 -0.100 3.490; H 3.067 -2.071 3.371; H 1.077 -2.020 1.883; C -1.476 2.078 -0.990; O -0.467 1.577 -0.133; H -2.476 1.940 -0.544; H -1.458 1.583 -1.977; H -1.308 3.156 -1.139; C -2.370 -1.362 0.083; O -1.136 -0.992 0.670; H -3.136 -0.588 0.259; H -2.274 -1.524 -1.005; H -2.712 -2.301 0.546", "run_times": ["ωB97X-D3(BJ) relaxations of a neutral species, with its vibrations, and its single points in four functionals and with spin–orbit coupling, and its ions at that structure, its Hartree–Fock orbitals and its dipole in small fields, in PySCF (22 atoms): 928 s on 16 vCPUs (Intel Xeon).", "ωB97X-D3(BJ) single points of a neutral and its cation, with the neutral's Hartree–Fock orbitals and G0W0 levels, in PySCF (22 atoms): 259 s on 16 vCPUs (AMD EPYC)."]}